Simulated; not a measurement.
{"material": "amorphous Al₈₇Y₈Hf₅ oxide", "family": "amorphous high-κ oxides", "design": {"base": "Al", "second": "Y", "second_percent": 8, "third": "Hf", "third_percent": 5, "fourth": null, "fourth_percent": 0, "nitrogen": 0}, "nominal_atomic_percent": {"Al": 34.46, "Hf": 1.98, "O": 60.4, "Y": 3.17}, "method": "One cell of this glass, which learned potentials quenched from the melt and DFT then relaxed. One cell's values scatter about the glass's. Springs kept the hot anions from pairing. So fast a quench leaves more disorder than a real glass has, and the composition may really crystallise or unmix. VASP then calculated the cells in r²SCAN+rVV10 at one k-point, without spin. A cell counts as relaxed if no force is over 0.15 eV/Å. A learned potential proposes how the ions follow a strain or a field, and directions in which it slides are pinned. That can leave one cell's modulus a fifth too high. The moduli are Voigt's averages, an upper bound. Neighbours are counted within 1.32 times the cation's usual distance to its three nearest anions, and their means are over the cations. The mean bond length averages each kind of bond's median. The formation energy is from the elements' crystals and molecules, whose runs had their own cutoff and k-meshes, with no correction. The electrons' responses are plain r²SCAN's. The spectrum is of independent electrons on a finer mesh, with the empty bands raised by HSE06's shift. Tauc's line is fitted where α is 30,000 to 200,000 per cm, and no gap is given where it ends well below the cells' lowest transitions. The index is at 633 nm, from ε∞ in a finite field, with that spectrum's dispersion.", "check_against_measurements": {"summary": "Against measurements on dense films and bulk glasses of oxides and oxynitrides, this method's mean error, and its root-mean-square error in a change, were: density 1% low and 5% (45 cases); Young's modulus 18% low and 21% (29 cases); index 1% high and 3% (34 cases); dielectric constant κ 3% low and 37% (76 cases); Tauc gap 13% low and 23% (31 cases, and 1 with no value). Over amorphous materials of all sorts, they were 1% high and 2% for 50 bond lengths, and 1% high and 13% for 53 coordination numbers. No formation energy or thermal conductivity was compared.", "properties": {"density": {"bar": "met", "least_change_taken_as_resolved": "12%"}, "Young's modulus": {"bar": "missed, with an error in a change of 21% (23% among films), against a bar of 11% and 64% for predicting no change", "least_change_taken_as_resolved": "26%"}, "refractive index": {"bar": "missed, with an error in a change of 4.1% among films, against a bar of 3.5% and 19% for predicting no change", "least_change_taken_as_resolved": "7%"}, "dielectric constant κ": {"bar": "missed, with an error in a change of 37% (45% among films), against a bar of 15% and 90% for predicting no change", "least_change_taken_as_resolved": "57%"}, "Tauc gap": {"bar": "missed, with an error in a change of 23%, against a bar of 9% and 39% for predicting no change", "least_change_taken_as_resolved": "26%"}, "mean bond length": {"bar": "missed, with an error in a change of 2.7% among films, against a bar of 2% and 22% for predicting no change", "least_change_taken_as_resolved": "4%"}, "mean coordination number": {"bar": "missed, with an error in a change of 13% (15% among films), against a bar of 10% and 69% for predicting no change", "least_change_taken_as_resolved": "17%"}}}, "atoms_in_the_cell": {"Al": 35, "Hf": 2, "O": 61, "Y": 3}, "density_g_per_cm3": 3.711, "youngs_modulus_gpa": 140.065, "mean_coordination": 4.775, "mean_bond_length_angstrom": 1.879, "formation_energy_ev_per_atom": -3.301, "static_dielectric_constant": 9.48, "refractive_index": 1.716, "tauc_gap_ev": 5.937, "bulk_modulus_gpa": 117.633, "shear_modulus_gpa": 53.807, "electronic_dielectric_constant": 2.896, "hse06_gap_between_levels_at_gamma_ev": 5.358, "failures": [], "structure_from_the_learned_potential": {"cubic_cell_side_angstrom": 10.447, "positions_angstrom": {"Al": [[0.375, 7.454, 8.213], [6.756, 5.174, 6.569], [4.032, 9.318, 4.813], [8.359, 2.515, 10.243], [4.919, 9.666, 7.879], [8.536, 5.554, 9.408], [9.7, 1.809, 5.798], [7.232, 0.81, 7.512], [2.055, 0.661, 4.04], [2.003, 0.063, 7.08], [2.003, 5.903, 6.061], [7.472, 8.135, 7.04], [0.048, 7.264, 0.75], [8.164, 2.635, 2.987], [0.624, 7.432, 4.029], [1.325, 3.245, 7.204], [9.52, 5.142, 6.342], [2.706, 6.226, 0.144], [7.145, 6.633, 1.566], [1.054, 0.77, 0.952], [4.794, 6.952, 6.077], [3.074, 8.777, 9.768], [8.5, 5.487, 3.867], [8.686, 9.018, 1.222], [3.745, 4.768, 8.155], [6.236, 1.941, 1.421], [5.87, 1.579, 4.779], [4.968, 5.83, 3.592], [9.697, 9.227, 6.211], [5.203, 2.594, 7.293], [9.871, 0.083, 3.713], [3.184, 3.304, 2.081], [6.131, 9.373, 0.247], [2.392, 8.811, 1.956], [3.35, 3.419, 4.732]], "Hf": [[5.309, 4.611, 0.264], [6.854, 8.717, 3.752]], "O": [[5.625, 5.648, 1.957], [4.514, 2.467, 5.606], [7.944, 8.661, 5.41], [10.378, 8.984, 4.609], [1.83, 4.36, 8.472], [8.86, 7.249, 1.475], [9.008, 0.408, 6.723], [2.402, 10.049, 0.527], [3.69, 4.549, 3.437], [1.338, 1.581, 7.655], [7.067, 5.869, 10.374], [3.153, 4.613, 0.848], [9.819, 6.777, 9.538], [4.426, 8.669, 6.472], [6.621, 3.094, 10.398], [6.326, 6.879, 6.99], [10.303, 9.185, 0.43], [10.303, 1.534, 10.359], [1.914, 7.528, 9.232], [8.02, 4.738, 5.376], [0.95, 7.856, 2.342], [5.6, 10.271, 4.442], [2.148, 2.221, 0.926], [5.632, 4.285, 7.59], [0.774, 0.417, 2.632], [3.497, 6.069, 6.944], [6.412, 2.279, 3.264], [8.915, 1.617, 4.196], [9.226, 4.021, 9.96], [2.736, 2.249, 3.546], [2.17, 4.079, 5.842], [2.934, 0.118, 5.579], [2.135, 7.054, 4.801], [5.529, 0.465, 0.785], [0.745, 9.248, 7.357], [9.996, 6.092, 4.557], [0.597, 0.917, 5.088], [8.119, 1.483, 8.846], [3.022, 9.657, 3.339], [4.902, 7.667, 4.222], [3.137, 10.08, 8.413], [3.914, 3.008, 8.569], [6.474, 8.348, 1.661], [4.898, 8.897, 9.53], [0.485, 6.163, 6.958], [8.312, 5.38, 7.67], [5.375, 0.996, 8.102], [3.296, 7.729, 0.906], [8.595, 4.261, 2.68], [8.079, 1.8, 1.434], [1.054, 5.82, 0.722], [7.32, 6.718, 3.436], [10.118, 3.405, 6.487], [8.469, 9.728, 2.844], [7.815, 9.531, 10.24], [4.679, 2.801, 1.305], [4.169, 5.807, 9.505], [6.805, 1.948, 6.249], [5.417, 5.406, 5.225], [6.733, 9.559, 7.645], [9.127, 8.211, 7.596]], "Y": [[9.588, 10.33, 9.05], [3.877, 1.352, 9.984], [0.91, 3.813, 10.359]]}}, "structure_relaxed_by_dft": {"cubic_cell_side_angstrom": 10.441, "positions_angstrom": {"Al": [[0.371, 7.454, 8.209], [6.746, 5.165, 6.562], [4.037, 9.32, 4.811], [8.363, 2.507, 10.235], [4.914, 9.66, 7.875], [8.534, 5.554, 9.403], [9.706, 1.805, 5.803], [7.228, 0.805, 7.502], [2.057, 0.66, 4.038], [1.994, 0.059, 7.077], [1.996, 5.898, 6.062], [7.47, 8.117, 7.045], [0.052, 7.27, 0.748], [8.164, 2.629, 2.987], [0.633, 7.428, 4.021], [1.326, 3.241, 7.22], [9.509, 5.134, 6.341], [2.704, 6.218, 0.133], [7.143, 6.641, 1.567], [1.041, 0.75, 0.949], [4.785, 6.946, 6.071], [3.078, 8.767, 9.763], [8.503, 5.484, 3.858], [8.688, 9.038, 1.225], [3.742, 4.76, 8.145], [6.236, 1.942, 1.415], [5.866, 1.579, 4.772], [4.941, 5.831, 3.588], [9.681, 9.207, 6.207], [5.193, 2.585, 7.279], [9.867, 0.083, 3.722], [3.179, 3.297, 2.078], [6.126, 9.369, 0.25], [2.405, 8.806, 1.954], [3.342, 3.423, 4.726]], "Hf": [[5.311, 4.614, 0.269], [6.856, 8.707, 3.753]], "O": [[5.627, 5.651, 1.968], [4.51, 2.468, 5.588], [7.951, 8.641, 5.413], [10.377, 8.973, 4.607], [1.822, 4.371, 8.48], [8.856, 7.269, 1.473], [9.001, 0.401, 6.71], [2.405, 10.04, 0.528], [3.673, 4.549, 3.427], [1.31, 1.569, 7.659], [7.069, 5.87, 10.374], [3.158, 4.606, 0.842], [9.813, 6.779, 9.538], [4.421, 8.663, 6.468], [6.619, 3.09, 10.394], [6.317, 6.869, 6.98], [10.307, 9.205, 0.431], [10.287, 1.543, 10.364], [1.91, 7.523, 9.229], [8.011, 4.741, 5.367], [0.959, 7.858, 2.337], [5.604, 10.266, 4.444], [2.144, 2.211, 0.932], [5.625, 4.275, 7.59], [0.776, 0.416, 2.638], [3.49, 6.065, 6.943], [6.411, 2.275, 3.257], [8.923, 1.624, 4.197], [9.218, 4.02, 9.951], [2.726, 2.25, 3.544], [2.167, 4.075, 5.85], [2.935, 0.117, 5.581], [2.144, 7.044, 4.794], [5.52, 0.465, 0.787], [0.747, 9.232, 7.349], [9.999, 6.088, 4.547], [0.604, 0.91, 5.09], [8.117, 1.486, 8.831], [3.032, 9.66, 3.334], [4.9, 7.665, 4.216], [3.132, 10.072, 8.407], [3.88, 2.987, 8.526], [6.463, 8.35, 1.669], [4.898, 8.89, 9.523], [0.479, 6.16, 6.953], [8.301, 5.379, 7.666], [5.37, 0.993, 8.095], [3.301, 7.72, 0.902], [8.603, 4.254, 2.673], [8.079, 1.797, 1.432], [1.055, 5.822, 0.724], [7.335, 6.724, 3.433], [10.117, 3.404, 6.487], [8.466, 9.725, 2.855], [7.81, 9.535, 10.237], [4.681, 2.808, 1.31], [4.169, 5.801, 9.495], [6.795, 1.946, 6.243], [5.406, 5.402, 5.216], [6.724, 9.55, 7.628], [9.122, 8.205, 7.605]], "Y": [[9.595, 10.34, 9.031], [3.869, 1.353, 9.98], [0.899, 3.811, 10.376]]}}, "run_times": ["melt and quench on the learned potential PET-MAD-S 1.6 (with VASP's single points, to correct its pressure), 6 runs (101 atoms): 5,265 to 5,529 s each on 4 vCPUs (AMD EPYC).", "r²SCAN+rVV10 relaxation in VASP, 6 runs (101 atoms): 196 to 526 s each on 16 vCPUs (AMD EPYC, Intel Xeon).", "r²SCAN response to a field in VASP, 4 runs (101 atoms): 630 to 1,263 s each on 16 vCPUs (AMD EPYC, Intel Xeon).", "r²SCAN+rVV10 force constants in VASP, 4 runs (101 atoms): 474 to 928 s each on 16 vCPUs (AMD EPYC, Intel Xeon).", "r²SCAN+rVV10 elastic constants in VASP, 6 runs (101 atoms): 639 to 955 s each on 16 vCPUs (AMD EPYC).", "HSE06 levels in VASP, 4 runs (101 atoms): 120 to 206 s each on 16 vCPUs (AMD EPYC, Intel Xeon).", "r²SCAN optical spectrum in VASP, 4 runs (101 atoms): 358 to 676 s each on 16 vCPUs (AMD EPYC, Intel Xeon)."]}